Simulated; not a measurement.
{"formula": "Sr3YS4", "space_group": "Cmmm", "property": "electric field gradients and quadrupole couplings", "method": {"name": "r²SCAN+rVV10", "program": "dft", "known_error": "In our tests on 74 crystals, 83 quadrupole couplings of various elements lay typically 10% from the measured ones, and within 25% four times in five, though small ones can be far off."}, "notes": ["The gradients are for atoms at rest. Vzz is the tensor's principal value of largest size. A coupling is the size of eQVzz/h, for the isotope's tabulated quadrupole moment Q (Stone, IAEA, INDC(NDS)-0833, 2021). A site's number counts its element's sites in the structure's order."], "caution": "Some of these results are doubtful; see the notes after them.", "structure": {"cell": {"a": 8.324, "b": 11.719, "c": 4.127}, "sites": [["Sr", "2a", 0, 0, 0], ["Sr", "4f", 0.25, 0.25, 0.5], ["Y", "2b", 0.5, 0, 0], ["S", "4h", 0.2659, 0, 0.5], ["S", "4i", 0, 0.2597, 0]], "relaxed_in": "r²SCAN+rVV10", "starting_structure": "a calculated one from the Alexandria database"}, "values": {"sites": {"Sr1": {"Vzz_1e21_V_per_m2": -0.91, "asymmetry": 0.68, "isotope": "87Sr", "quadrupole_coupling_size_MHz": 6.67, "highest_NQR_line_MHz": 1.07}, "Sr2": {"Vzz_1e21_V_per_m2": 1.44, "asymmetry": 0.88, "isotope": "87Sr", "quadrupole_coupling_size_MHz": 10.6, "highest_NQR_line_MHz": 1.66}, "Y": {"Vzz_1e21_V_per_m2": 0.82, "asymmetry": 0.93}, "S1": {"Vzz_1e21_V_per_m2": -2.23, "asymmetry": 0.16, "Vzz_axis": "along b (towards a neighbouring Sr)", "isotope": "33S", "quadrupole_coupling_size_MHz": 3.74, "highest_NQR_line_MHz": 1.88}, "S2": {"Vzz_1e21_V_per_m2": 2.24, "asymmetry": 0.08, "Vzz_axis": "along b (along its bonds to Sr and Y)", "isotope": "33S", "quadrupole_coupling_size_MHz": 3.76, "highest_NQR_line_MHz": 1.88}}}, "ground_state": {"method": "r²SCAN+rVV10", "program": "dft", "energy_above_hull_meV_per_atom": 36, "magnetic_order": "none"}, "notes_on_the_results": {"notes": ["By Löwdin's projections, S1's p orbital along the axis of Vzz holds 1.62 electrons, and the two across it 1.59 each on average; S2's p orbital along the axis of Vzz holds 1.58 electrons, and the two across it 1.61 each on average. These counts move charge from anions to cations, so they compare only between sites with like neighbours, and to about 0.03 electron. In our tests an imbalance of under 0.2 electron followed the gradient poorly.", "At Sr1, Sr2 and Y, a coarser mesh of k-points may change the gradient by up to a quarter, or by 0.04 × 10²¹ V/m² where it is small.", "Where the asymmetry is near 1, Vzz's sign and axis say little."]}, "run_times": {"this_property": ["r²SCAN+rVV10 single point with electric field gradients, 2 runs (8 atoms): 9 s (960 k-points) and 16 s (2,000 k-points) on 16 vCPUs (AMD EPYC).", "r²SCAN+rVV10 single point (8 atoms, 432 k-points): 22 s on 4 vCPUs (AMD EPYC).", "Together these used 8.1 vCPU-minutes."]}}